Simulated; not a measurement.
{"formula": "La2Pd3AgSb4", "space_group": "P-4m2", "property": "Bader charges", "method": {"name": "r²SCAN, with Bader's analysis of the density", "program": "our DFT code", "known_error": "In our tests on over 100 crystals, our DFT code's and VASP's mean charges of an element differed by 0.01 e in the median, and by about 0.3 e at most, in perchlorates, where our DFT code's match a calculation with all the electrons."}, "notes": ["Sites are numbered by element in the order of the structure's list, and are given only where an element's atoms differ by 0.05 e or more.", "A Bader charge is not an oxidation state: in a salt it's usually smaller, and in an alloy it also counts how the atoms share the space.", "Our own script averages the atoms' charges, and gives any maximum of the density on a bond between two like atoms of a non-metal or metalloid to those atoms.", "Electrons between the atoms, as in an electride, count as an atom's unless the density has a maximum there.", "The values leave out spin–orbit coupling."], "structure": {"cell": {"a": 4.67, "c": 10.754}, "sites": [["La", "2g", 0, 0.5, 0.2465], ["Pd", "1a", 0, 0, 0], ["Pd", "2g", 0, 0.5, 0.6221], ["Ag", "1b", 0.5, 0.5, 0], ["Sb", "1c", 0.5, 0.5, 0.5], ["Sb", "1d", 0, 0, 0.5], ["Sb", "2g", 0, 0.5, 0.8647]], "relaxed_in": "r²SCAN", "starting_structure": "a calculated one from the Alexandria database"}, "values": {"mean_charges_e": {"La": 1.61, "Pd": -0.73, "Ag": -0.25, "Sb": -0.2}, "charges_of_unlike_sites_e": {"Pd1": -0.62, "Pd2": -0.78, "Sb1": -0.03, "Sb2": -0.03, "Sb3": -0.36}, "mean_basin_volumes_Å3": {"La": 24.0, "Pd": 21.5, "Ag": 20.3, "Sb": 25.4}}, "ground_state": {"method": "r²SCAN", "program": "our DFT code", "energy_above_hull_meV_per_atom": 32, "magnetic_order": "none"}, "run_times": {"this_property": ["Our DFT code, r²SCAN single point with Bader charges (10 atoms, 384 k-points): 41 s on 4 vCPUs (AMD EPYC)."]}}